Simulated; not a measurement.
{"formula": "Nb2SiTe4", "space_group": "P2/m", "property": "band gap", "method": {"name": "HSE06, without phonons or spin–orbit coupling, but for the values that name the coupling", "program": "dft", "known_error": "In our tests HSE06 closed several narrow gaps, of up to 0.3 eV, and an optical one of 0.75 eV. A zero can also be false where the real crystal has a lower symmetry."}, "notes": ["The calculation keeps the crystal's symmetry, so it could miss a gap that needs orbitals or charges to order, or atoms to pair."], "caution": "The crystal's structure or ground state is in some doubt; see the notes after the results.", "values": {"band_gap_eV": 0.0, "band_gap_with_spin_orbit_eV": 0.0}, "measured": ["Measured on Nb2SiTe4 (monoclinic layered, P21/c): band gap 0.3 eV (single crystal, 77 K, ARPES).", "Measured on Nb2SiTe4 (monoclinic layered, P21/c): band gap 0.39 eV (77 K, scanning tunnelling spectroscopy)."], "structure": {"cell": {"a": 6.962, "b": 3.544, "c": 7.65, "beta": 106.48}, "sites": [["Nb", "2m", 0.2966, 0, 0.9999], ["Si", "1b", 0, 0.5, 0], ["Te", "2m", 0.088, 0, 0.2816], ["Te", "2n", 0.4245, 0.5, 0.7569]], "relaxed_in": "r²SCAN+rVV10", "starting_structure": "a calculated one from the Alexandria database"}, "ground_state": {"method": "r²SCAN+rVV10", "program": "dft", "energy_above_hull_meV_per_atom": 48, "band_gap_eV": 0.0, "band_gap_with_spin_orbit_eV": 0.0, "magnetic_order": "none"}, "notes_on_the_results": {"notes": ["The valence and conduction bands overlap, by at least 0.62 eV.", "When HSE06 is made self-consistent with spin–orbit coupling, any gap is still under 0.05 eV.", "The remaining notes are on the crystal's structure and ground state.", "The crystal's relaxation began in space group P-1 with 7 atoms in the primitive cell, and ended within 0.03 Å of the higher symmetry of space group P2/m.", "The crystal lies 48 meV per atom above another structure of this formula, one from the Materials Project in space group P2_1/c."]}, "run_times": {"this_property": ["HSE06 single point with band energies (7 atoms, 96 k-points, bands at 7 k-points): 22 s on 16 vCPUs (AMD EPYC).", "HSE06 single point (7 atoms, 96 k-points): 17 s on 16 vCPUs (AMD EPYC).", "HSE06+SOC single point with band energies (7 atoms, 96 k-points, bands at 3 k-points): 3.8 min on 16 vCPUs (AMD EPYC).", "Together these used 71 vCPU-minutes."]}}